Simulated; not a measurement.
{"series": "The residual resistivity of silicides with Sb on sites of Si, about 12 for each 100 of all the crystal's sites", "what_changes": "the host", "about": "These values are gathered from the members' own records, and the series may have further members that aren't given here. A pair of members is compared in the methods that have both. The methods disagree on it if two put it in opposite orders, each by more than any stated margin, and it's otherwise too close to tell if one is within that margin. Signs are counted likewise. A percentage is null where the mean size is within the margin. Agreement between methods doesn't show that they're right.", "quantities": [{"quantity": "the residual resistivity, in µΩ·cm", "methods_and_checks": ["The Kubo–Greenwood formula on plane-wave DFT in VASP, with our own extrapolation from an added scattering rate η to none, in three random supercells of about 200 sites, with their atoms at rest after relaxations by a learned potential and then PBEsol. The cells' scatter leaves a value unsure by several per cent or more, in all the methods alike, so close members' order is unsure. We didn't calculate whether a crystal would hold so much disorder. We compared about 680 of our results with about 3 defects for each 100 sites, in PBEsol, with the dilute limit by another method and program, which they needn't match exactly. In hosts with ample carriers, about 530 defects with no spin gave a median of 0.99 times that limit, with four fifths between 0.78 and 1.22 times, and all between 0.3 and 2.5. Another 70 weak scatterers, whose limit is under 5 µΩ·cm, gave 0.8 to 2.3 times, and 34 that were run with spin 0.2 to 1.9. In semimetals and other hosts with few carriers, 46 gave 0.1 to 3.3 times. That leaves out the cases that we call unresolved and ten whose guests lay in another place, and no larger amount was compared. The functionals share these errors, so their spread is no bound on them. This method narrowly passed its lab check on crystals. r²SCAN (or PBEsol, for three with moments) was off by a factor of 1.32 on average, where our limit for passing is 1.35, against the measured residual resistivities of 21 crystals with 2 to 26% of vacancies or solutes. It gave 0.6 to 1.3 times the measured value, but 3.5 times for one nitride whose perfect crystal is unstable. It put in the right order all ten pairs that differ only in amount, and whose measured values differ by over 20%. None had interstitials or exchanged atoms, and none was of NiAl, TiN, Ru, Mo, Rh or Ir."], "members": [{"member": "CoSi2 (fluorite), with 12.1 for each 100 of all its sites, which is 18% of its Si sites", "note": "In PBEsol and LDA a higher range of η moves the value by over 20%.", "r²SCAN": 16.7, "PBEsol": 18.0, "LDA": 17.9}, {"member": "NiSi (MnP type), with 12.0 for each 100 of all its sites, which is 24% of its Si sites", "note": "A cell changed its shape by 5%, which a film's surroundings might not allow.", "r²SCAN": 53.1, "PBEsol": 50.7, "LDA": 50.3}, {"member": "TiSi2 (C54), with 11.9 for each 100 of all its sites, which is 18% of its Si sites", "note": "In r²SCAN, PBEsol and LDA a higher range of η moves the value by over 20%.", "r²SCAN": 17.0, "PBEsol": 17.6, "LDA": 17.9}], "agreement": {"margin": 2.0, "all methods": {"on_each_member's_sign": {"agree": 3, "disagree": 0}, "on_each_pair's_order": {"agree": 2, "disagree": 0, "too_close_to_tell": 1}}, "PBEsol against r²SCAN": {"on_each_member's_sign": {"agree": 3, "disagree": 0}, "on_each_pair's_order": {"agree": 2, "disagree": 0, "too_close_to_tell": 1}, "mean_difference": -0.167, "mean_absolute_difference_as_percent_of_the_mean_size": 5.0, "mean_absolute_difference_in_changes_between_members_as_percent_of_their_mean_size": 10.2}, "LDA against r²SCAN": {"on_each_member's_sign": {"agree": 3, "disagree": 0}, "on_each_pair's_order": {"agree": 2, "disagree": 0, "too_close_to_tell": 1}, "mean_difference": -0.233, "mean_absolute_difference_as_percent_of_the_mean_size": 5.6, "mean_absolute_difference_in_changes_between_members_as_percent_of_their_mean_size": 11.0}}}]}